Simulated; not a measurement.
{"formula": "CaY3Fe", "space_group": "Pm-3m", "property": "magnetocrystalline anisotropy and orbital moments", "method": {"name": "r²SCAN with spin–orbit coupling, by second variation with a local stand-in for r²SCAN's exchange–correlation kernel in the spins' response", "program": "dft", "known_error": "We haven't tested its orbital moments against measurements."}, "notes": ["Orbital moments are means over a site's atoms, within atomic spheres, in second variation, and positive where parallel to the atom's spin.", "The finest k-mesh has 256 points, with 95 empty bands and a smearing of 0.1 eV.", "The remaining notes are on the crystal's structure and ground state.", "r²SCAN puts the magnetic metals Cr, Fe and Co too low in energy beside many of their compounds, so one that has been made can seem unstable, most of all where that element is among its competing phases.", "r²SCAN can give a metal moments that are too large, or that the real one lacks, and can choose the wrong order."], "values": {"anisotropy_constant_MJ_per_m3": null, "orbital_moments_μB": {"spins along a": {"Y": -0.003, "Fe": 0.037}}}, "structure": {"cell": {"a": 5.403}, "sites": [["Ca", "1a", 0, 0, 0], ["Y", "3c", 0, 0.5, 0.5], ["Fe", "1b", 0.5, 0.5, 0.5]], "relaxed_in": "r²SCAN", "starting_structure": "a calculated one from the Alexandria database"}, "ground_state": {"method": "r²SCAN", "program": "dft", "energy_above_hull_meV_per_atom": 169, "magnetic_order": "ferrimagnetic"}, "notes_on_the_results": {"notes": ["Spin–orbit coupling is added to the collinear state by second variation. In r²SCAN the spin moments within atomic spheres are Ca 0.06, Y 0.16, Fe −1.54 μB.", "The crystal and its order are cubic, so to second order in the coupling no direction is favoured. The fourth-order constant that is left isn't calculated. In a metal it is usually some hundredths of a MJ/m³, but can be much more where an atom has a large orbital moment."]}, "run_times": {"this_property": ["r²SCAN single point with force-theorem magnetic anisotropy (5 atoms, 256 k-points, spin-polarised): 35 s on 4 vCPUs (Intel Xeon)."]}}